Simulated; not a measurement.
{"formula": "CaGe(SO4)3", "space_group": "R3c", "property": "orbital make-up of the electronic states", "method": {"name": "r²SCAN, with Löwdin's projections of the states", "program": "our DFT code", "known_error": "In our tests on 61 crystals, our DFT code and VASP agreed within 0.05 eV on a centre and 1 point on a share nine times in ten, but another choice of orbitals often changes a share by 10 to 60% of itself, and typically moves a centre by 0.1 eV, or by 0.3 for an early metal's d and 0.7 for a metal's p."}, "notes": ["Our DFT code projects the states on free atoms' orbitals, made orthogonal by Löwdin's method, and our own script averages over energy, so counts and shares are approximate.", "A shell's centre is the mean energy of the middle 80% of its filled states, over all its element's atoms, and its marks are the means around their 10% and 90% points. Its count includes its share of the bonds, so a formally empty shell has one too.", "Energies are from the valence-band top, and states are counted down to −12 eV, or −17 for Ge 4s. A shell may have gaps between its marks, so its centre is a mean and needn't be a level. Weight in a distant band can pull a mark far out, and the centre too.", "The shares of the highest filled and the lowest empty state are means over any states that are degenerate with them. Those within 0.3 eV can differ, since a flatter band nearby can outweigh that state.", "The rest of the states lies in shells that aren't named, such as most elements' outer s, or in no orbital, as between the atoms. Most metals' empty p shells aren't projected on, so their neighbours' counts and shares take in part of that weight.", "The empty d shell of Ca is projected on for the shares, and not for the counts.", "The d shell of Ca is wide enough to take in part of the neighbours' states, so its weight in the filled states can be too high.", "The remaining notes are on the crystal's structure and ground state.", "The gap in r²SCAN is typically 20 to 30% too narrow, by our tests."], "caution": "Some of these results are doubtful; see the notes after them.", "structure": {"cell": {"a": 8.476, "c": 21.963}, "sites": [["Ca", "6a", 0, 0, -0.001], ["Ge", "6a", 0, 0, 0.2189], ["S", "18b", 0.0976, 0.3621, 0.2888], ["O", "18b", 0.0347, 0.2869, 0.9809], ["O", "18b", 0.1233, 0.2034, 0.2712], ["O", "18b", 0.1349, 0.482, 0.238], ["O", "18b", 0.2439, 0.4512, 0.3381]], "relaxed_in": "r²SCAN", "starting_structure": "a calculated one from the Materials Project"}, "values": {"filled_shells": {"Ge 4s": {"electrons_per_atom": 0.6, "centre_eV": -10.24, "lower_mark_eV": -12.0, "upper_mark_eV": -4.4}, "Ge 4p": {"electrons_per_atom": 1.1, "centre_eV": -7.43, "lower_mark_eV": -10.1, "upper_mark_eV": -3.4}, "S 3p": {"electrons_per_atom": 1.2, "centre_eV": -6.17, "lower_mark_eV": -8.4, "upper_mark_eV": -3.2}, "O 2p": {"electrons_per_atom": 4.9, "centre_eV": -2.93, "lower_mark_eV": -7.4, "upper_mark_eV": -0.3}}, "shares_within_0.3_eV_of_the_valence_band_top_percent": {"O 2p": 98, "the rest": 1}, "shares_within_0.3_eV_of_the_conduction_band_bottom_percent": {"Ge 4s": 45, "O 2p": 16, "S 3p": 9, "the rest": 30}, "shares_of_the_highest_filled_state_percent": {"O 2p": 98, "Ca 3d": 1, "the rest": 1}, "shares_of_the_lowest_empty_state_percent": {"Ge 4s": 45, "O 2p": 14, "S 3p": 9, "the rest": 32}}, "ground_state": {"method": "r²SCAN", "program": "our DFT code", "energy_above_hull_meV_per_atom": 4, "magnetic_order": "none"}, "notes_on_the_results": {"notes": ["What a shell has below the lowest energy that is counted, as in the 2s bands of N, O and F, is left out, so its count can be short. That limit may run through a band here, so the marks and centres of Ge 4p may depend on it.", "The remaining notes are on the crystal's structure and ground state.", "The crystal's relaxation moved far from the starting structure."]}, "run_times": {"this_property": ["Our DFT code, r²SCAN single point with density of states, 2 runs (34 atoms, 4×4×4 k-mesh, 8×8×8 k-mesh for the density of states): 58 to 80 s each on 16 vCPUs (AMD EPYC).", "Of these, the runs added for the analysis of the shells (methods run: r²SCAN) used 15 vCPU-minutes.", "Of these, the runs added for the analysis of the band edges (methods run: r²SCAN) used 21 vCPU-minutes.", "A calculation may also rest on runs that weren't added for it."]}}